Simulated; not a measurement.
{"formula": "CsHgInI4", "space_group": "P2_1/m", "property": "relaxed structure and formation energy", "method": {"name": "r²SCAN+rVV10", "program": "our DFT code"}, "notes": ["A learned potential took the relaxation's first steps, and DFT finished it. No distortion of lower symmetry was looked for, except any that an order of spins or orbitals brings, so the crystal may be unstable against one.", "The values with spin–orbit coupling rest on a further run, with no atom moved. All the others leave it out. In our tests on six compounds, our DFT code and VASP differed by 0.01 eV per atom on average in the coupling's effect on the formation energy.", "The hull is built from a list of measured and predicted phases of these elements, in the same method. Most of those were relaxed by a learned potential and then loosely by DFT, which in a few left the potential's cell as it was.", "A label such as I1 counts that element's sites, in the structure's order.", "The formation energy is relative to bcc Cs, solid Hg, fcc In and solid I₂.", "Our list of phases has no other structure of this formula, so none was compared.", "The gap of a halide in r²SCAN+rVV10 is typically 25 to 35% too narrow, by our tests."], "values": {"formation_energy_eV_per_atom": -0.85, "energy_above_hull_meV_per_atom": 57, "cohesive_energy_eV_per_atom": 2.28, "band_gap_eV": 2.28, "gap_is_direct": false, "least_direct_gap_eV": 2.4, "density_g_per_cm3": 5.0, "volume_Å3_per_atom": 45.32, "magnetic_order": "none", "formation_energy_with_spin_orbit_eV_per_atom": -0.828, "band_gap_with_spin_orbit_eV": 2.26, "least_direct_gap_with_spin_orbit_eV": 2.31, "dimensions_of_bonding": 3, "is_polar": false, "nearest_neighbours_Å": {"In–I": 2.72, "Hg–I": 3.69, "Cs–I": 3.84}, "neighbours": {"Cs": "8 I at 3.84 to 4.20 Å and 2 Hg at 4.13 and 4.51 Å", "Hg": "8 I at 3.69 to 4.16 Å and 2 Cs at 4.13 and 4.51 Å", "In": "4 I (1 at 2.72, 2 at 2.73 and 1 at 2.78 Å) [InI₄ tetrahedron, angles 105 to 114°]", "I1": "1 In at 2.72 Å, 3 Hg (1 at 3.69 and 2 at 4.16 Å) and 1 Cs at 3.84 Å", "I2": "1 In at 2.78 Å, 1 Hg at 3.75 Å and 3 Cs (1 at 3.91 and 2 at 4.20 Å)", "I3": "1 In at 2.73 Å, 2 Hg at 3.87 and 3.98 Å and 2 Cs at 3.89 and 3.93 Å"}, "lowest_mixture_of_other_formulas": [{"formula": "CsInI4", "space_group": "P2_1/c", "share_of_atoms": 0.857, "formation_energy_eV_per_atom": -1.058, "structure_is_from": "the Materials Project"}, {"formula": "Hg", "share_of_atoms": 0.143}], "energy_above_that_mixture_meV_per_atom": 57}, "structure": {"cell": {"a": 9.248, "b": 8.207, "c": 8.635, "beta": 104.52}, "sites": [["Cs", "2e", 0.2225, 0.25, 0.4074], ["Hg", "2e", 0.2105, 0.25, 0.9266], ["In", "2e", 0.6858, 0.25, 0.2738], ["I", "2e", 0.8646, 0.25, 0.0668], ["I", "2e", 0.8708, 0.25, 0.5814], ["I", "4f", 0.4983, 0.0146, 0.7552]], "relaxed_in": "r²SCAN+rVV10", "before_relaxation": {"source": "a calculated one from the Alexandria database", "space_group": "P2_1/m", "cell": {"a": 9.457, "b": 8.595, "c": 9.697, "beta": 105.68}, "sites": [["Cs", "2e", 0.2353, 0.25, 0.4094], ["Hg", "2e", 0.184, 0.25, 0.928], ["In", "2e", 0.6957, 0.25, 0.2876], ["I", "2e", 0.8669, 0.25, 0.0993], ["I", "2e", 0.8803, 0.25, 0.5664], ["I", "4f", 0.4847, 0.0083, 0.744]]}}, "notes_on_the_results": {"notes": ["Through its 8 I, Hg shares edges with 4 Hg and 3 In, and corners with 2 Hg and 2 In. Through its 4 I, In shares edges with 3 Hg, and corners with 2 Hg. That count leaves out Cs.", "No moments survive from a start with parallel spins.", "The band gap is indirect, from the zone-boundary point k = (0, 0.5, 0.5) to a point near k = (0.22, 0, 0). The least direct gap lies at the zone-boundary point k = (0.5, 0, 0). Here k is in the reciprocal axes of the conventional cell."], "on_the_method": {"known_error": "On compounds with a large volume per atom in our tests, it missed measured formation enthalpies by 0.06 eV per atom and volumes by 1.7% on average. Its competing phases and elements may have used any of our builds. Put on one zero, their energies agreed within 0.13 meV per atom in nine of ten, but about one magnetic run in fifty ended in another state."}}, "run_times": {"relaxation_and_ground_state": ["The learned potential PET-MAD, first guess at the structure, which DFT may not use (14 atoms): 14 s on 4 vCPUs (Intel Xeon).", "Our DFT code, r²SCAN+rVV10 single point (14 atoms, 18 k-points, spin-polarised): 5 s on 16 vCPUs (AMD EPYC).", "Our DFT code, r²SCAN+rVV10 single point (14 atoms, 12 k-points): 24 s on 4 vCPUs (Intel Xeon).", "Our DFT code, r²SCAN+rVV10 relaxation, 2 runs (14 atoms): 8 s (72 k-points, 2 steps) and 10 s (18 k-points, 7 steps) on 16 vCPUs (AMD EPYC).", "Our DFT code, r²SCAN+rVV10 single point with band energies, 2 runs (14 atoms, 3×3×3 k-mesh): 9 s (bands at 48 k-points) and 26 s (bands at 69 k-points) on 16 vCPUs.", "Our DFT code, r²SCAN+rVV10+SOC single point with band energies (14 atoms, 12 k-points, bands at 15 k-points): 30 s on 16 vCPUs (Intel Xeon).", "Together these used 26 vCPU-minutes."]}}